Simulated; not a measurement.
{"formula": "Ba2U(SH)S4", "space_group": "Cmc2_1", "property": "magnetic ground state among collinear orders", "method": {"name": "r²SCAN+rVV10", "program": "dft", "known_error": "On compounds of Ce, Yb and the actinides in our tests, it told rightly whether a magnet has a net moment or is an antiferromagnet in 29 of 41, and gave moments to 30 of 43 that have no magnetic order. Its competing phases and elements may have used any of our builds. Put on one zero, their energies agreed within 0.13 meV per atom in nine of ten, but about one magnetic run in fifty ended in another state."}, "notes": ["The moments are spins alone, and a site's is that within a sphere whose radius is about 0.4 of its atom's shortest bond.", "A label such as S1 counts that element's sites, in the structure's order.", "The values with spin–orbit coupling rest on a further run, with no atom moved and the spins started along c. All the others leave it out. A small change in an actinide's spin doesn't show that the coupling matters little.", "A partly filled 5f shell has several states in r²SCAN, and a calculation can end in one that is up to 0.1 eV per atom above the lowest, with another gap and another ranking of the magnetic orders.", "The moments on uranium are the spins alone, without the orbital moment, which opposes the spin and is usually as large or larger. The real moments on uranium, and their order, may be quite different, or they may vanish.", "r²SCAN puts the filled 5f levels of uranium too high and the empty ones too low, so the real gap may be much wider than r²SCAN's.", "With spin–orbit coupling a gap in r²SCAN+rVV10 is usually too narrow, so it needn't be nearer the real one than the gap without."], "caution": "Some of these results are doubtful; see the notes after them.", "values": {"magnetic_order": "antiferromagnetic", "kind_of_order_is_decided_in_this_method": true, "net_moment_μB_per_formula_unit": 0.0, "site_moments_μB": {"U": [1.15, -1.15], "S1": [0.09, -0.09], "S4": [0.06, -0.06]}, "with_spin_orbit": {"sizes_of_spin_moments_μB": {"U": 1.03}}, "without_it_on_the_same_k_points": {"sizes_of_spin_moments_μB": {"U": 1.15}}, "list_of_orders": [{"order": "the ground state's order (spins opposed in all of the U–U pairs at 4.20 Å, half at 6.87 Å and half at 9.01 Å)", "energy_meV_per_magnetic_atom": -3.3}, {"order": "spins opposed in none of the U–U pairs at 4.20 Å, all at 6.87 Å and all at 9.01 Å", "energy_meV_per_magnetic_atom": -1.4}, {"order": "spins opposed in none of the U–U pairs at 4.20 Å, none at 6.87 Å and all at 9.01 Å", "energy_meV_per_magnetic_atom": -0.9}, {"order": "spins opposed in none of the U–U pairs at 4.20 Å, all at 6.87 Å and none at 9.01 Å", "energy_meV_per_magnetic_atom": -0.7}, {"order": "parallel spins", "energy_meV_per_magnetic_atom": 0}]}, "structure": {"cell": {"a": 4.201, "b": 17.515, "c": 12.417}, "sites": [["Ba", "4a", 0, 0.1138, 0], ["Ba", "4a", 0, 0.1266, 0.3643], ["U", "4a", 0, 0.1913, 0.6731], ["H", "4a", 0, 0.473, 0.3072], ["S", "4a", 0, 0.0532, 0.6477], ["S", "4a", 0, 0.2957, 0.0346], ["S", "4a", 0, 0.3084, 0.3128], ["S", "4a", 0, 0.34, 0.6798], ["S", "4a", 0, 0.4986, 0.9087]], "relaxed_in": "r²SCAN+rVV10", "starting_structure": "a calculated one from the Alexandria database"}, "ground_state": {"method": "r²SCAN+rVV10", "program": "dft", "energy_above_hull_meV_per_atom": 10}, "notes_on_the_results": {"notes": ["By their coarse meshes of k-points, the list's energies can be several meV off.", "Spins are opposed in all of the U–U pairs at 4.20 Å. The spins form (110) layers 1.6 to 2.5 Å apart, two up and two down.", "This is the lowest state found from eight collinear starts. The list's distances and energies, per U, are from rougher runs with fewer k-points, on the structure relaxed from parallel spins. With the full k-points, and relaxed only where that promised a gain, this state lies 3.3 meV per U below parallel spins. Relaxing this order promised next to no gain, so its structure is the one to which the parallel start relaxed. The list leaves out further states, from 0.0 up."]}}